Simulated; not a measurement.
{"formula": "Pb2ZrTiO6", "space_group": "P4mm", "property": "elastic stiffness", "method": {"name": "r²SCAN, from the stresses under strains of about 1% with the atoms relaxed, at 0 K", "program": "dft", "known_error": "In our tests of r²SCAN on semiconductors and insulators without moments, the bulk modulus was typically 6% from the measured one (167 crystals), and the shear modulus 4%, mostly too high (57)."}, "notes": ["The constants are the independent ones, in Voigt's notation, with x along a and y in the plane of a and b.", "The first three moduli are a polycrystal's, as Hill's means of Reuss's and Voigt's bounds, and they give the sound speeds and the Debye temperature. The hydrostatic bulk modulus is a single crystal's, in the limit of zero pressure. The minimum conductivity is Cahill's estimate of what vibrations alone would carry in the same solid fully disordered, at high temperature, and isn't the crystal's.", "An elastically stable crystal can still have unstable vibrations.", "The values leave out spin–orbit coupling.", "The remaining notes are on the crystal's structure and ground state.", "The gap in r²SCAN is typically 20 to 30% too narrow, by our tests.", "With spin–orbit coupling a gap in r²SCAN is usually too narrow, so it needn't be nearer the real one than the gap without."], "structure": {"cell": {"a": 5.646, "c": 4.324}, "sites": [["Pb", "2c", 0.5, 0, 0], ["Zr", "1a", 0, 0, 0.4384], ["Ti", "1b", 0.5, 0.5, 0.4486], ["O", "1a", 0, 0, 0.8948], ["O", "1b", 0.5, 0.5, 0.8516], ["O", "4d", 0.2584, 0.2584, 0.3537]], "relaxed_in": "r²SCAN", "starting_structure": "a calculated one from the Materials Project"}, "values": {"bulk_modulus_GPa": 108, "shear_modulus_GPa": 47.0, "young_modulus_GPa": 123, "poisson_ratio": 0.31, "elastically_stable": true, "elastic_constants_GPa": {"C11": 252, "C12": 74.5, "C13": 82.5, "C33": 98.3, "C44": 34.6, "C66": 73.9}, "density_g_per_cm3": 7.82, "hydrostatic_bulk_modulus_GPa": 95.7, "bulk_modulus_bounds_GPa": [95.7, 120], "shear_modulus_bounds_GPa": [41.2, 52.8], "universal_anisotropy_index": 1.7, "bulk_over_shear_modulus": 2.3, "young_moduli_along_x_y_z_GPa": [183, 183, 56.6], "linear_compressibilities_along_x_y_z_per_TPa": [0.85, 0.85, 8.74], "longitudinal_sound_speed_km_per_s": 4.67, "transverse_sound_speed_km_per_s": 2.45, "mean_sound_speed_km_per_s": 2.74, "debye_temperature_K": 340, "minimum_lattice_thermal_conductivity_W_per_m_K": 0.93}, "measured": ["Measured on PbZr0.5Ti0.5O3 (alloy): bulk modulus 76 GPa (ceramic, sample possibly porous).", "Measured on PbZr0.5Ti0.5O3 (alloy): shear modulus 30 GPa (ceramic, sample possibly porous)."], "ground_state": {"method": "r²SCAN", "program": "dft", "energy_above_hull_meV_per_atom": 21, "magnetic_order": "none"}, "run_times": {"this_property": ["r²SCAN relaxation in a fixed cell for the elastic constants (10 atoms, 175 k-points, 7 steps): 56 s on 16 vCPUs (AMD EPYC).", "r²SCAN relaxation in a fixed cell for the elastic constants, 2 runs (10 atoms, 175 k-points): 4 s (4 steps) and 4 s (7 steps) on one H100 GPU.", "r²SCAN relaxation in a fixed cell for the elastic constants, 2 runs (10 atoms, 175 k-points, 5 steps): 19 to 23 s each on 4 vCPUs (AMD EPYC 9R45).", "Together these used 18 vCPU-minutes and 8 s of an H100."]}}